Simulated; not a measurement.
{"formula": "CdPa2NpO8", "space_group": "I-4m2", "property": "relaxed structure and formation energy", "method": {"name": "r²SCAN", "program": "dft", "known_error": "On compounds of Pa to Cm in our tests, with or without rVV10, it missed over 50 measured formation enthalpies by 0.07 to 0.08 eV per atom and 147 volumes by 2.2% on average."}, "notes": ["A learned potential took the relaxation's first steps, and DFT finished it. No distortion of lower symmetry was looked for, except any that an order of spins or orbitals brings, so the crystal may be unstable against one.", "The values with spin–orbit coupling rest on a further run, with no atom moved and the spins started along c. All the others leave it out. With Pa to Cm we haven't tested the coupling's effect on the formation energy against measurement, and it can differ much between functionals and between programs.", "The hull is built from a list of measured and predicted phases of these elements, in the same method. Most of those were relaxed by a learned potential and then loosely by DFT, which in a few left the potential's cell as it was.", "In our tests the cohesive energies of Th to Cm missed by up to 1 eV per atom.", "A label such as Pa1 counts that element's sites, in the structure's order.", "The formation energy is relative to hcp Cd, tetragonal Pa, α-Np and O₂ molecules.", "Our list of phases has no other structure of this formula, so none was compared.", "Few compounds of Pa have been made, so a missing competing phase is likelier than usual.", "A partly filled 5f shell has several states in r²SCAN, and a calculation can end in one that is up to 0.1 eV per atom above the lowest, with another gap and another ranking of the magnetic orders.", "The moments on neptunium are the spins alone, without the orbital moment, which opposes the spin and is usually as large or larger. The real moments on neptunium, and their order, may be quite different, or they may vanish.", "Protactinium and neptunium have no stable isotopes, so this crystal is radioactive.", "Its gap is called direct or indirect in the zone of the magnetic cell, which is twice as large as the crystal's primitive cell and folds its bands. r²SCAN puts the filled 5f levels of neptunium too high and the empty ones too low, so the real gap may be much wider than r²SCAN's, as it was by 1.5 to 2 eV in our tests of three dioxides.", "With spin–orbit coupling a gap in r²SCAN is usually too narrow, so it needn't be nearer the real one than the gap without.", "r²SCAN can choose the wrong magnetic order, or give one to a crystal that really has none."], "caution": "Some of these results are doubtful; see the notes after them.", "values": {"formation_energy_eV_per_atom": -3.423, "energy_above_hull_meV_per_atom": 0, "cohesive_energy_eV_per_atom": 6.83, "band_gap_eV": 1.34, "gap_is_direct": true, "least_direct_gap_eV": 1.34, "density_g_per_cm3": 9.97, "volume_Å3_per_atom": 13.04, "magnetic_order": "antiferromagnetic", "kind_of_order_is_decided_in_this_method": false, "net_moment_μB_per_formula_unit": 0.0, "formation_energy_with_spin_orbit_eV_per_atom": -3.436, "band_gap_with_spin_orbit_eV": 1.2, "dimensions_of_bonding": 3, "is_polar": false, "nearest_neighbours_Å": {"Pa–O": 2.29, "Np–O": 2.34, "Cd–O": 2.41}, "neighbours": {"Cd": "8 O at 2.41 Å [CdO₈ cube]", "Pa1": "8 O at 2.29 Å [PaO₈ cube]", "Pa2": "8 O at 2.30 Å [PaO₈ cube]", "Np": "8 O at 2.34 Å [NpO₈ cube]", "O": "2 Pa at 2.29 and 2.30 Å, 1 Np at 2.34 Å and 1 Cd at 2.41 Å"}, "shortest_distances_of_other_pairs_Å": {"Cd–Pa": 3.81, "Cd–Np": 3.81, "Pa–Pa": 3.81, "Pa–Np": 3.81}, "lowest_mixture_of_other_formulas": [{"formula": "CdPa2O6", "space_group": "Immm", "share_of_atoms": 0.75, "formation_energy_eV_per_atom": -3.33, "structure_is_by_analogy": true}, {"formula": "NpO2", "space_group": "Fm-3m", "share_of_atoms": 0.25, "formation_energy_eV_per_atom": -3.689, "structure_is_from": "the Materials Project"}], "energy_above_that_mixture_meV_per_atom": -3}, "structure": {"cell": {"a": 5.396, "c": 10.745}, "sites": [["Cd", "2a", 0, 0, 0], ["Pa", "2b", 0, 0, 0.5], ["Pa", "2c", 0, 0.5, 0.25], ["Np", "2d", 0, 0.5, 0.75], ["O", "16j", 0.2374, 0.2444, 0.3724]], "relaxed_in": "r²SCAN", "before_relaxation": {"source": "a calculated one from the Alexandria database", "space_group": "I-4m2", "cell": {"a": 5.423, "c": 10.812}, "sites": [["Cd", "2a", 0, 0, 0], ["Pa", "2b", 0, 0, 0.5], ["Pa", "2c", 0, 0.5, 0.25], ["Np", "2d", 0, 0.5, 0.75], ["O", "16j", 0.2375, 0.2429, 0.3717]]}}, "notes_on_the_results": {"notes": ["Through its 8 O, Cd shares edges with 8 Pa and 4 Np. Through its 8 O, each Pa shares edges with 4 Cd, 4 Pa and 4 Np. Through its 8 O, Np shares edges with 4 Cd and 8 Pa.", "The relaxed crystal is itself among the listed phases, one from Alexandria.", "The magnetic order is undecided, since the lowest states are too close to rank with confidence.", "The gap depends on the order: in r²SCAN and on the same k-points, another state, with a net moment of 3.0 μB per formula unit, has a gap that is 0.11 eV narrower."]}, "run_times": {"relaxation_and_ground_state": ["The learned potential PET-OMat, first guess at the structure, which DFT may not use (12 atoms): 11 s on 4 vCPUs (Intel Xeon).", "r²SCAN single point, 10 runs: from 6 s (12 atoms, 36 k-points, light settings) to 81 s (24 atoms, 32 k-points, spin-polarised, light settings) on 4 vCPUs, summing to 6.2 min.", "r²SCAN single point (24 atoms, 128 k-points, spin-polarised): 67 s on 16 vCPUs (AMD EPYC).", "r²SCAN relaxation (12 atoms, 75 k-points, spin-polarised, 6 steps): 59 s on 4 vCPUs (AMD EPYC).", "r²SCAN single point with band energies, 2 runs (24 atoms, 128 k-points, spin-polarised): 76 s (bands at 4 k-points) and 2.3 min (bands at 53 k-points) on 16 vCPUs (Intel Xeon).", "r²SCAN single point with band energies (24 atoms, 3×3×3 k-mesh, bands at 8 k-points, spin-polarised): 50 s on 4 vCPUs (AMD EPYC).", "r²SCAN+SOC single point with band energies, 2 runs (24 atoms, 3×3×3 k-mesh): 2.8 min (bands at 8 k-points) and 18 min (with a search for the band edges over many further k-points) on 16 vCPUs (Intel Xeon).", "Together these used 7.4 vCPU-hours."]}}